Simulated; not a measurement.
{"formula": "Ba2Pd6ZnSn", "space_group": "C2/m", "property": "Bader charges", "method": {"name": "r²SCAN, with Bader's analysis of the density", "program": "our DFT code", "known_error": "In our tests on over 100 crystals, our DFT code's and VASP's mean charges of an element differed by 0.01 e in the median, and by about 0.3 e at most, in perchlorates, where our DFT code's match a calculation with all the electrons."}, "notes": ["Sites are numbered by element in the order of the structure's list, and are given only where an element's atoms differ by 0.05 e or more.", "A Bader charge is not an oxidation state: in a salt it's usually smaller, and in an alloy it also counts how the atoms share the space.", "Our own script averages the atoms' charges, and gives any maximum of the density on a bond between two like atoms of a non-metal or metalloid to those atoms.", "Electrons between the atoms, as in an electride, count as an atom's unless the density has a maximum there.", "The values leave out spin–orbit coupling."], "structure": {"cell": {"a": 12.547, "b": 5.684, "c": 8.616, "beta": 132.14}, "sites": [["Ba", "4i", 0.2588, 0, 0.7127], ["Pd", "4i", 0.247, 0, 0.1022], ["Pd", "8j", 0.0214, 0.2422, 0.772], ["Zn", "2a", 0, 0, 0], ["Sn", "2d", 0, 0.5, 0.5]], "relaxed_in": "r²SCAN", "starting_structure": "a calculated one from the Alexandria database"}, "values": {"mean_charges_e": {"Ba": 1.32, "Pd": -0.54, "Zn": 0.22, "Sn": 0.39}, "charges_of_unlike_sites_e": {"Pd1": -0.46, "Pd2": -0.58}, "mean_basin_volumes_Å3": {"Ba": 26.9, "Pd": 22.6, "Zn": 15.9, "Sn": 22.5}}, "ground_state": {"method": "r²SCAN", "program": "our DFT code", "energy_above_hull_meV_per_atom": 64, "magnetic_order": "none"}, "run_times": {"this_property": ["Our DFT code, r²SCAN single point with Bader charges (10 atoms, 384 k-points): 22 s on 16 vCPUs (AMD EPYC)."]}}